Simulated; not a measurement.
{"formula": "C7H15B10N", "space_group": "P-1", "property": "relaxed structure and formation energy", "method": {"name": "r²SCAN+rVV10", "program": "dft", "known_error": "On molecular and organic crystals with hydrogen in our tests, none with a Hubbard U, it put 14 formation energies 0.1 eV per atom below their measured enthalpies, and made volumes 5% too small, on average. Its competing phases and elements may have used any of our builds. Put on one zero, their energies agreed within 0.13 meV per atom in nine of ten, but about one magnetic run in fifty ended in another state."}, "notes": ["The hull is built from a list of measured and predicted phases of these elements, in the same method. Most of those were relaxed by a learned potential and then loosely by DFT, which in a few left the potential's cell as it was.", "The formation energy leaves out zero-point energy, which matters with so much hydrogen.", "The cohesive energy is relative to free atoms, and not to free molecules.", "An organic compound can lie far above the hull and still keep, since its bonds change only over high barriers.", "The groups are judged by their atoms' distances, and leave out bonds to metals.", "A label such as C1 counts that element's sites, in the structure's order.", "The formation energy is relative to graphite, H₂ molecules, α-rhombohedral B and N₂ molecules.", "Our list of phases has no other structure of this formula, so none was compared.", "In a crystal of molecules, the gap in r²SCAN+rVV10 was typically 35 to 45% narrower than by G₀W₀ in our tests."], "structure": {"cell": {"a": 7.141, "b": 7.558, "c": 10.924, "alpha": 99.99, "beta": 91.34, "gamma": 90.64}, "sites": [["C", "2i", 0.0242, 0.0656, 0.3108], ["C", "2i", 0.0673, 0.8995, 0.2409], ["C", "2i", 0.12, 0.818, 0.7353], ["C", "2i", 0.1329, 0.1266, 0.4181], ["C", "2i", 0.2144, 0.8035, 0.2797], ["C", "2i", 0.314, 0.8757, 0.3875], ["C", "2i", 0.3422, 0.8282, 0.6967], ["H", "2i", -0.01, 0.847, 0.1558], ["H", "2i", 0.021, 0.1608, 0.0587], ["H", "2i", 0.0935, 0.4423, 0.2757], ["H", "2i", 0.1065, 0.2559, 0.4751], ["H", "2i", 0.1666, 0.627, 0.5261], ["H", "2i", 0.1532, 0.4625, 0.945], ["H", "2i", 0.2533, 0.6761, 0.226], ["H", "2i", 0.2643, 0.3242, 0.6762], ["H", "2i", 0.2852, 0.0796, 0.8703], ["H", "2i", 0.3707, 0.923, 0.6352], ["H", "2i", 0.3652, 0.123, 0.1742], ["H", "2i", 0.3874, 0.8032, 0.0406], ["H", "2i", 0.4328, 0.8061, 0.4197], ["H", "2i", 0.439, 0.4096, 0.3935], ["H", "2i", 0.4382, 0.5117, 0.1264], ["B", "2i", 0.0627, 0.6044, 0.7522], ["B", "2i", 0.107, 0.7755, 0.8831], ["B", "2i", 0.2058, 0.5602, 0.8782], ["B", "2i", 0.2116, 0.6436, 0.6322], ["B", "2i", 0.2701, 0.4789, 0.7222], ["B", "2i", 0.2838, 0.9214, 0.844], ["B", "2i", 0.3418, 0.7581, 0.9348], ["B", "2i", 0.443, 0.5742, 0.8357], ["B", "2i", 0.4465, 0.6259, 0.6834], ["B", "2i", 0.4906, 0.7969, 0.8139], ["N", "2i", 0.274, 0.0343, 0.4564]], "relaxed_in": "r²SCAN+rVV10", "before_relaxation": {"source": "a measured one from the Crystallography Open Database", "space_group": "P-1", "cell": {"a": 7.239, "b": 7.7, "c": 11.198, "alpha": 100.05, "beta": 92.3, "gamma": 90.57}, "sites": [["C", "2i", 0.0292, 0.066, 0.3092], ["C", "2i", 0.0726, 0.9053, 0.2395], ["C", "2i", 0.1147, 0.8167, 0.7356], ["C", "2i", 0.1344, 0.1228, 0.4164], ["C", "2i", 0.2175, 0.809, 0.2791], ["C", "2i", 0.3137, 0.8767, 0.3864], ["C", "2i", 0.334, 0.8285, 0.6985], ["H", "2i", 0.0045, 0.8617, 0.166], ["H", "2i", 0.0052, 0.1784, 0.0553], ["H", "2i", 0.0824, 0.456, 0.2707], ["H", "2i", 0.1057, 0.2329, 0.4643], ["H", "2i", 0.1589, 0.6141, 0.5351], ["H", "2i", 0.1596, 0.4678, 0.9345], ["H", "2i", 0.2496, 0.6986, 0.233], ["H", "2i", 0.2597, 0.3391, 0.6794], ["H", "2i", 0.2841, 0.0629, 0.882], ["H", "2i", 0.358, 0.911, 0.6466], ["H", "2i", 0.3755, 0.1398, 0.1674], ["H", "2i", 0.3843, 0.7916, 0.0291], ["H", "2i", 0.4131, 0.8107, 0.4123], ["H", "2i", 0.4521, 0.4166, 0.3815], ["H", "2i", 0.452, 0.5071, 0.1337], ["B", "2i", 0.0587, 0.6054, 0.7504], ["B", "2i", 0.1053, 0.7731, 0.8806], ["B", "2i", 0.2039, 0.5606, 0.874], ["B", "2i", 0.2036, 0.6464, 0.6335], ["B", "2i", 0.2643, 0.4828, 0.7202], ["B", "2i", 0.2796, 0.9184, 0.8437], ["B", "2i", 0.3396, 0.7555, 0.9309], ["B", "2i", 0.438, 0.5759, 0.8326], ["B", "2i", 0.4379, 0.6289, 0.6838], ["B", "2i", 0.4843, 0.7964, 0.8134], ["N", "2i", 0.2739, 0.0306, 0.4558]]}}, "values": {"formation_energy_eV_per_atom": -0.074, "energy_above_hull_meV_per_atom": 202, "cohesive_energy_eV_per_atom": 4.83, "band_gap_eV": 4.17, "gap_is_direct": false, "least_direct_gap_eV": 4.18, "density_g_per_cm3": 1.27, "volume_Å3_per_atom": 8.79, "magnetic_order": "none", "covalent_groups_of_non_metals_per_formula_unit": {"C7H15B10N": 1}, "dimensions_of_bonding": 0, "is_polar": false, "nearest_neighbours_Å": {"C–H": 1.08, "H–B": 1.18, "C–N": 1.33, "C–C": 1.38}, "neighbours": {"C1": "3 C (1 at 1.39, 1 at 1.40 and 1 at 1.50 Å)", "C2 and C5": "1 H at 1.08 Å and 2 C at 1.38 to 1.39 Å (C–C–C 119°)", "C3": "2 C at 1.50 and 1.66 Å and 4 B (2 at 1.70, 1 at 1.72 and 1 at 1.73 Å)", "C4 and C6": "1 H at 1.09 Å, 1 N at 1.33 to 1.34 Å and 1 C at 1.39 to 1.40 Å (N–C–C 123°)", "C7": "1 H at 1.08 Å, 1 C at 1.66 Å and 4 B (2 at 1.69, 1 at 1.70 and 1 at 1.71 Å)", "H1, H4, H7, H10 and H13": "1 C at 1.08 to 1.09 Å", "H2, H3, H5, H6, H8, H9, H11, H12, H14 and H15": "1 B at 1.18 to 1.19 Å", "B1, B2, B9 and B10": "1 H at 1.18 to 1.19 Å, 1 C at 1.69 to 1.70 Å and 4 B at 1.77 to 1.78 Å", "B3, B5, B7 and B8": "1 H at 1.18 to 1.19 Å and 5 B at 1.76 to 1.78 Å", "B4 and B6": "1 H at 1.18 Å, 2 C at 1.70 to 1.73 Å and 3 B at 1.76 to 1.77 Å", "N": "2 C at 1.33 and 1.34 Å (118° apart)"}, "lowest_mixture_of_other_formulas": [{"formula": "CH4", "space_group": "I-43m", "share_of_atoms": 0.568, "formation_energy_eV_per_atom": -0.258, "structure_is_from": "the Materials Project"}, {"formula": "B4C", "space_group": "Cm", "share_of_atoms": 0.341, "formation_energy_eV_per_atom": -0.13, "structure_is_from": "the Materials Project"}, {"formula": "BN", "space_group": "P6_3/mmc", "share_of_atoms": 0.061, "formation_energy_eV_per_atom": -1.409, "structure_is_from": "the Materials Project"}, {"formula": "C", "share_of_atoms": 0.03}], "energy_above_that_mixture_meV_per_atom": 202}, "measured": ["Measured at 150 K: a = 7.239 Å, b = 7.700 Å, c = 11.198 Å, α = 100.05°, β = 92.30° and γ = 90.57° (Alekseyeva et al., Dalton Transactions, 2003; COD 7012315). The relaxed volume is 5.5% smaller. In the measured cell, the relaxed fractional coordinates put every atom but H within 0.07 Å of its measured place, and every H within 0.20 Å. A measured place of H is often rough, above all where it was found with X-rays, which hardly see H and put it too near the atom that it is bonded to."], "notes_on_the_results": {"notes": ["DFT reaches this structure both by itself and after a learned potential has taken the relaxation's first steps. No distortion of lower symmetry was looked for, except any that an order of spins or orbitals brings, so the crystal may be unstable against one.", "Its volume ends 5% smaller than in the measured structure from which it began. The calculation leaves out thermal and zero-point expansion.", "The strongest bonds, judged by their lengths, form separate C₇H₁₅B₁₀N groups, and the shortest contact between those is H–H at 2.03 Å. Between atoms other than H it is C–N at 3.31 Å.", "No moments survive from a start with parallel spins.", "The band gap is indirect, from a point near k = (−0.25, 0.08, 0.31) to the zone-boundary point k = (0.5, 0, 0). The least direct gap lies at the zone-boundary point k = (0.5, 0, 0). Here k is in the reciprocal axes of the conventional cell."]}, "run_times": {"relaxation_and_ground_state": ["The learned potential PET-MAD, first guess at the structure, which DFT may not use (66 atoms): 47 s on 4 vCPUs (AMD EPYC).", "r²SCAN+rVV10 single point, 2 runs (66 atoms, 18 k-points, spin-polarised): 14 to 16 s each on 16 vCPUs (AMD EPYC).", "r²SCAN+rVV10 relaxation, 4 runs (66 atoms): from 17 s (12 k-points, 8 steps) to 27 s (18 k-points, 12 steps) on 16 vCPUs (AMD EPYC), summing to 84 s.", "r²SCAN+rVV10 single point with band energies, 2 runs (66 atoms, 18 k-points): 11 s (bands at 22 k-points) and 20 s (bands at 82 k-points) on 16 vCPUs (AMD EPYC).", "Together these used 42 vCPU-minutes."]}}